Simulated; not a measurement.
{"title": "First ligand exchange, on hydroxylated wurtzite ZnO(10-10), with 3.0 terminal OH, 3.0 bridging OH and 3.0 H₂O per nm²: SiH₂Cl₂ binds at O–H and loses Cl as HCl", "sort": "first ligand exchange", "process": "Steps of this sort occur in a precursor's half-cycle of atomic layer deposition. These molecules and this surface are one of many combinations that were calculated for comparison, and need not be a working process.", "equation": "O–H* + SiH₂Cl₂ → O–SiH₂Cl* + HCl", "notation": "A star marks what is bound to the surface.", "surface": "hydroxylated wurtzite ZnO(10-10), with 3.0 terminal OH, 3.0 bridging OH and 3.0 H₂O per nm²", "molecules": ["SiH₂Cl₂, dichlorosilane (DCS)", "HCl, hydrogen chloride"], "series": [{"series": "on several surfaces: SiH₂Cl₂ binds at X–H and loses Cl as HCl", "what_changes": "the surface", "here": "hydroxylated wurtzite ZnO(10-10), with 3.0 terminal OH, 3.0 bridging OH and 3.0 H₂O per nm²"}, {"series": "on hydroxylated wurtzite ZnO(10-10), with 3.0 terminal OH, 3.0 bridging OH and 3.0 H₂O per nm²: SiH₂L₂ binds at O–H and loses L as HL", "what_changes": "the ligand L", "here": "Cl"}, {"series": "on hydroxylated wurtzite ZnO(10-10), with 3.0 terminal OH, 3.0 bridging OH and 3.0 H₂O per nm²: a precursor of Si binds at O–H and loses Cl as HCl", "what_changes": "the rest of the precursor", "here": "SiH₂Cl₂"}], "method": {"slab": "The slab was cut from the bulk crystal, with 4 bilayers, of which the lowest 2 are held. Water was partly split on it, at places that were sought with the learned potential PET-MAD and ranked in r²SCAN+rVV10. Its back has the same ending, which is held too. The cell has r²SCAN+rVV10's own lattice constants. For this record DFT relaxed all but the 88 held atoms of the slab's 176 (Zn₆₄H₃₂O₈₀), in a periodic cell of 12.90 by 10.39 Å at 90° (1.34 nm²) that is 30 Å high.", "dft": "Plane-wave PAW DFT in our DFT code, with a cutoff of 540 eV (around which the plane waves fade out), the Γ point alone, Gaussian smearing of 0.01 eV and a dipole correction. Each gas is one molecule in a box, at the same cutoff. Structures were converged on r²SCAN+rVV10's own forces, to 0.03 eV/Å unless a doubt says otherwise, by our optimiser, in which a learned potential only chooses the next point. Each energy is then a single point with a search for lower electronic states, magnetic ones included. The values in HSE06-D3(BJ), rev-vdW-DF2, RPBE and ωB97M-V are such single points on r²SCAN+rVV10's structures, and not those methods' own minima or saddles. RPBE has no dispersion term, so can put a state that dispersion binds, as it does a large adsorbed molecule, far too high.", "search": "Paths were searched with the potential PET-MAD (PET-MAD-S 1.6, learned from r²SCAN without spin), with D3(BJ) added. From 20 choices of reacting atoms it relaxed 288 poses with the bonds half made, tried to climb from 56 of them to saddles, and drove the bonds from 20 other starts, and found 21 paths, repeats included. The choices were of these sorts: at an OH bonded to one Zn, with that group's own hydrogen; at an OH₂ bonded to one Zn, with that group's own hydrogen; at an OH bonded to three Zn, with that group's own hydrogen; at an OH₂ bonded to one Zn, with the proton of a neighbour, an OH bonded to one Zn; at an OH bonded to three Zn, with the proton of a neighbour, an OH bonded to one Zn; at an OH bonded to one Zn, with the proton of a neighbour, an OH bonded to three Zn; at an OH bonded to one Zn, with the proton of a neighbour, an OH₂ bonded to one Zn. A second learned potential made 177 further searches for saddles and relaxed 200 poses of the adsorbed gas. The path that is given began as the second potential's proposal. 9 of the lowest paths were then tried in DFT. Each saddle has a negative curvature in DFT, and was followed down on both sides. A lower path, or another reaction altogether, may exist. Any barrier between the gas and the path's start wasn't searched for in DFT.", "zero_point_terms": "They are harmonic, from the vibrations of 8 atoms at and around the reacting bonds, with all the others held. Each is for r²SCAN+rVV10's own states, and needn't suit a method whose value is between others.", "warnings": "The optimiser's points go through the program's interface for dynamics, which can warn of a trajectory's energy whenever the search jumps to an unrelated structure. A real change of electronic state at a given structure shows against its single point, and is then listed as a doubt."}, "known_errors": ["This sort of step missed our check against measurements. Against 4 measured apparent activation energies, of silanes with silica's OH and of water with Al–CH₃, with zero-point terms added, r²SCAN+rVV10 was off by 0.27 eV on average (31% of their mean size), and too low in 2. On the same structures the error was 0.26 eV (30%) in HSE06-D3(BJ), 0.28 eV (33%) in rev-vdW-DF2, 0.48 eV (56%) in RPBE. Of 5 differences over 0.3 eV between those cases, r²SCAN+rVV10 had the right sign in 3, and was off by 0.45 eV (55%) on average. One reference was measured in supercritical CO₂, and one is our slope through two measured rates. No barrier of a metal precursor, or on a nitride, was checked. As a rough test of energies, one molecule's ligand exchanges in r²SCAN+rVV10 released this share of a whole cycle's measured heat, which includes the film's condensation: 72% for Al₂O₃.", "In 97 random steps of this kind, searched with one potential, a second search with twice the tries found a path more than 0.1 eV lower, or one with no barrier, in 16, where barriers averaged 0.9 eV. Three slower ones hadn't ended, and neither search can find a mechanism that wasn't among its routes.", "On our structures, mostly of non-metals, VASP's single points repeated 133 of r²SCAN+rVV10's barriers to 0.008 eV on average (1% of their mean size), and 159 reaction energies to 0.012 eV (1%). A finer k-mesh moved such values by under 0.01 eV on average (under 1%), and by 0.17 eV at most.", "Energies are electronic ones, extrapolated to no smearing, with no zero-point, thermal or entropy terms and no spin–orbit coupling. They hold for this slab and coverage, and the slab's size wasn't varied for this case."], "doubts": ["Some of these results are doubtful; see the notes after them."], "reacting_bonds": {"site_and_mechanism": "at an OH bonded to one Zn, with that group's own hydrogen", "bonds_to_form": ["H173–Cl181", "Si177–O164"], "bonds_to_break": ["O164–H173", "Si177–Cl181"]}, "outcome": "Three saddles were found on the path.", "values": [{"quantity": "barrier", "definition": "The energy of saddle 1 less that of the adsorbed complex. It's the path's largest rise from a minimum to a later saddle. The path itself starts 0.79 eV above the latter, and no barrier between those two was calculated. In RPBE, another of the path's saddles or minima gives a larger value, which is the one given.", "eV": null, "withheld_because": ["The adsorbed complex is probably already the adduct into which the top saddle leads, so this rise would be that adduct's release."]}, {"quantity": "saddle's energy from the gas", "definition": "The energy of saddle 1 less that of the reactants apart. It's negative where the saddle lies below the gas's level. In RPBE, another of the path's saddles or minima gives a larger value, which is the one given.", "eV": {"r²SCAN+rVV10": -0.23, "HSE06-D3(BJ)": -0.25, "rev-vdW-DF2": -0.13, "RPBE": 0.76, "ωB97M-V": -0.23}, "agreement": "The slab's 4 methods with dispersion agree on the sign, and span 0.12 eV, or 52% of r²SCAN+rVV10's value. RPBE, without dispersion, has the opposite sign to r²SCAN+rVV10.", "zero_point_term_to_add_eV": {"r²SCAN+rVV10": 0.03}}, {"quantity": "reverse barrier, out of an earlier well", "definition": "The energy of saddle 1 less that of intermediate 4. It's the largest such rise on the way back from the path's end. In RPBE, another of the path's saddles or minima gives a larger value, which is the one given. Intermediate 4 comes before the step's own change is complete, and from the path's end back to it the largest rise is only 0.00 eV in r²SCAN+rVV10.", "eV": {"r²SCAN+rVV10": 1.04, "HSE06-D3(BJ)": 1.09, "rev-vdW-DF2": 0.94, "RPBE": 0.98, "ωB97M-V": 0.96}, "agreement": "The slab's 4 methods with dispersion span 0.15 eV, or 14% of r²SCAN+rVV10's value.", "zero_point_term_to_add_eV": {"r²SCAN+rVV10": 0.02}}, {"quantity": "largest rise", "definition": "Each method's own largest rise from one state to a later one, between the reactants and the products, among the states that it calculated. In r²SCAN+rVV10 it's from intermediate 4 to the products apart.", "eV": null, "withheld_because": ["The adsorbed complex is probably already the adduct into which the top saddle leads, so this rise would be that adduct's release."]}, {"quantity": "adsorption energy", "definition": "The energy of the adsorbed complex less that of the reactants apart. It's negative where the gas binds. In that state O164–Si177 formed already, though none of the step's bonds has parted. Only places near the reacting sites were searched.", "eV": {"r²SCAN+rVV10": -1.1, "HSE06-D3(BJ)": -1.12, "rev-vdW-DF2": -0.8, "RPBE": 0.28, "ωB97M-V": -1.09}, "agreement": "The slab's 4 methods with dispersion agree on the sign, and span 0.32 eV, or 29% of r²SCAN+rVV10's value. RPBE, without dispersion, has the opposite sign to r²SCAN+rVV10.", "zero_point_term_to_add_eV": {"r²SCAN+rVV10": 0.06}}, {"quantity": "reaction energy", "definition": "The energy of the products apart less that of the reactants apart. It's negative where the step releases energy. The surface after was relaxed from this path's end, and may not be in its lowest form.", "eV": {"r²SCAN+rVV10": -0.41, "HSE06-D3(BJ)": -0.44, "rev-vdW-DF2": -0.32, "RPBE": 0.08, "ωB97M-V": -0.45}, "agreement": "The slab's 4 methods with dispersion agree on the sign, and span 0.13 eV, or 32% of r²SCAN+rVV10's value. RPBE, without dispersion, has the opposite sign to r²SCAN+rVV10.", "zero_point_term_to_add_eV": {"r²SCAN+rVV10": -0.11}}, {"quantity": "reaction energy to the lowest product found", "definition": "The same equation's energy, to the lowest product of a separate search over sites and conformers, which a learned potential proposed and DFT relaxed. No path to that product was calculated. This case's series take this value. Its route or site, before it relaxed: at an OH bonded to one Zn, with that group's own hydrogen. In it O164 is bonded to Si177 and Zn149; Si177 is bonded to H179, H178, O164 and Cl181.", "eV": {"r²SCAN+rVV10": -0.47, "HSE06-D3(BJ)": -0.5, "rev-vdW-DF2": -0.37, "RPBE": 0.09, "ωB97M-V": -0.52}, "agreement": "The slab's 4 methods with dispersion agree on the sign, and span 0.15 eV, or 32% of r²SCAN+rVV10's value. RPBE, without dispersion, has the opposite sign to r²SCAN+rVV10."}, {"quantity": "reaction energy before anything leaves", "definition": "The energy of the path's end less that of the reactants apart.", "eV": {"r²SCAN+rVV10": -0.7, "HSE06-D3(BJ)": -0.73, "rev-vdW-DF2": -0.55, "RPBE": 0.17, "ωB97M-V": -0.71}, "agreement": "The slab's 4 methods with dispersion agree on the sign, and span 0.18 eV, or 26% of r²SCAN+rVV10's value. RPBE, without dispersion, has the opposite sign to r²SCAN+rVV10.", "zero_point_term_to_add_eV": {"r²SCAN+rVV10": -0.07}}, {"quantity": "desorption energy of what leaves", "definition": "The energy of the products apart less that of the path's end. It includes the surface's relaxation afterwards, and no barrier to it was searched for.", "eV": {"r²SCAN+rVV10": 0.29, "HSE06-D3(BJ)": 0.28, "rev-vdW-DF2": 0.23, "RPBE": -0.09, "ωB97M-V": 0.26}, "agreement": "The slab's 4 methods with dispersion agree on the sign, and span 0.06 eV, or 21% of r²SCAN+rVV10's value. RPBE, without dispersion, has the opposite sign to r²SCAN+rVV10.", "zero_point_term_to_add_eV": {"r²SCAN+rVV10": -0.04}}], "rate_constants": {"about": "log₁₀ of rates in s⁻¹ over one saddle at one site, by harmonic transition-state theory. Each takes its method's energies, and r²SCAN+rVV10's quantum vibrations of the atoms that the zero-point terms cover, with those under 50 cm⁻¹ raised to that. The spread is that of the methods with dispersion. It isn't the whole error, since tunnelling, other paths, anharmonic motion and the other atoms' entropy are left out. None is given where a barrier is too low for the theory, or from a molecule that the method binds by under 3kT. They haven't been checked against measurements, and aren't rates of growth or etching.", "tables": [{"of": "From the gas over saddle 1. It's for a free site and an ideal gas at 1 Torr, and holds while adsorbed molecules mostly desorb again. None is given where they would mostly fill the site. In RPBE another saddle or minimum gives a larger rise, so there the step is probably slower.", "rates": [{"celsius": 100, "log10_per_second": {"r²SCAN+rVV10": null, "HSE06-D3(BJ)": null, "rev-vdW-DF2": 1.8, "RPBE": -5.4, "ωB97M-V": null}}, {"celsius": 200, "log10_per_second": {"r²SCAN+rVV10": 2.8, "HSE06-D3(BJ)": 2.9, "rev-vdW-DF2": 1.7, "RPBE": -4.0, "ωB97M-V": 2.8}, "spread_in_decades": 1.2}, {"celsius": 300, "log10_per_second": {"r²SCAN+rVV10": 2.5, "HSE06-D3(BJ)": 2.7, "rev-vdW-DF2": 1.6, "RPBE": -3.1, "ωB97M-V": 2.5}, "spread_in_decades": 1.1}, {"celsius": 400, "log10_per_second": {"r²SCAN+rVV10": 2.4, "HSE06-D3(BJ)": 2.5, "rev-vdW-DF2": 1.6, "RPBE": -2.4, "ωB97M-V": 2.4}, "spread_in_decades": 0.9}]}, {"of": "Backwards from intermediate 4 over saddle 1. In RPBE another saddle or minimum gives a larger rise, so there the step is probably slower.", "rates": [{"celsius": 100, "log10_per_second": {"r²SCAN+rVV10": -1.9, "HSE06-D3(BJ)": -2.5, "rev-vdW-DF2": -0.6, "RPBE": 3.7, "ωB97M-V": -0.9}, "spread_in_decades": 1.9}, {"celsius": 200, "log10_per_second": {"r²SCAN+rVV10": 1.1, "HSE06-D3(BJ)": 0.7, "rev-vdW-DF2": 2.2, "RPBE": 5.6, "ωB97M-V": 2.0}, "spread_in_decades": 1.5}, {"celsius": 300, "log10_per_second": {"r²SCAN+rVV10": 3.1, "HSE06-D3(BJ)": 2.8, "rev-vdW-DF2": 4.0, "RPBE": 6.8, "ωB97M-V": 3.8}, "spread_in_decades": 1.2}, {"celsius": 400, "log10_per_second": {"r²SCAN+rVV10": 4.6, "HSE06-D3(BJ)": 4.2, "rev-vdW-DF2": 5.3, "RPBE": null, "ωB97M-V": 5.1}, "spread_in_decades": 1.1}]}]}, "notes": ["Where two minima follow each other on the path, the saddle between them wasn't located. They can differ in conformation or in bonding."], "states": {"about": "All of these are r²SCAN+rVV10's, unless a key names another method. An atom's number is its place in the cell, and a bonded neighbour is any atom within about 1.3 times the sum of the covalent radii, which at a saddle can be a mere contact. Energies count from the surface before the step, with any arriving gas far away. An imaginary wavenumber is from DFT's curvature along a direction that the optimiser's model gave, so its size is a lower limit. Stiff vibrations are the harmonic ones above 1300 cm⁻¹, of the atoms around the reacting bonds alone. A slab's gap and edges are those of the whole thin slab at its k-points, surface states and underside included, so they aren't the material's own. Where a molecule has no bound empty level, its LUMO is a state of its box. The dipole is the whole cell's, and is positive where its positive end is on top.", "in_order": [{"state": "the surface before the step", "is": "a minimum", "lengths_Å": {"O164–H173": 0.96}, "stiff_vibrations_per_cm": [3840], "bonded_neighbours_Å": {"O164": "H173 0.96, Zn149 1.93", "H173": "O164 0.96"}, "bader_charges_e": {"O164": -1.25, "H173": 0.56}, "gap_eV": {"r²SCAN+rVV10": 1.8, "HSE06-D3(BJ)": 3.14}, "band_edges_from_the_vacuum_eV": {"r²SCAN+rVV10": {"highest_filled": -5.87, "lowest_empty": -4.07}, "HSE06-D3(BJ)": {"highest_filled": -6.81, "lowest_empty": -3.67}}, "dipole_e_Å": -0.04}, {"state": "the arriving gas", "is": "a molecule of SiH₂Cl₂", "lengths_Å": {"Si177–Cl181": 2.04}, "stiff_vibrations_per_cm": [2266, 2280], "bonded_neighbours_Å": {"Si177": "H178 1.47, H179 1.47, Cl180 2.04, Cl181 2.04", "Cl181": "Si177 2.04"}, "bader_charges_e": {"Si177": 2.91, "Cl181": -0.78}, "homo_lumo_gap_eV": {"r²SCAN+rVV10": 7.38, "HSE06-D3(BJ)": 8.02}}, {"state": "the adsorbed complex", "is": "a minimum off the path, the lowest that was found with the gas whole, which may lie at another site", "energy_eV": -1.1, "lengths_Å": {"Si177–Cl181": 2.31, "Si177–O164": 1.69, "Si177–H173": 2.29}, "stiff_vibrations_per_cm": [2222, 2305, 3318], "bonded_neighbours_Å": {"O164": "H173 0.99, Si177 1.69, Zn149 2.03", "H173": "O164 0.99", "Si177": "H179 1.46, H178 1.48, O164 1.69, Cl180 2.27, Cl181 2.31", "Cl181": "Si177 2.31"}, "bader_charges_e": {"O164": -1.47, "H173": 0.66, "Si177": 2.95, "Cl181": -0.77, "sum over the atoms from the gas": 0.04}, "gap_eV": {"r²SCAN+rVV10": 1.81, "HSE06-D3(BJ)": 3.15}, "dipole_e_Å": -0.44}, {"state": "the path's start", "is": "a minimum", "energy_eV": -0.31, "lengths_Å": {"H173–Cl181": 3.71, "Si177–O164": 3.16, "O164–H173": 0.96, "Si177–Cl181": 2.05}}, {"state": "saddle 1", "is": "a saddle", "energy_eV": -0.23, "lengths_Å": {"H173–Cl181": 3.6, "Si177–O164": 2.65, "O164–H173": 0.97, "Si177–Cl181": 2.06}, "angles_deg": {"O164–H173–Cl181": 56, "Si177–Cl181–H173": 51, "H173–O164–Si177": 90, "Cl181–Si177–O164": 83}, "imaginary_wavenumber_per_cm": 35, "stiff_vibrations_per_cm": [2259, 2299, 3760], "bonded_neighbours_Å": {"O164": "H173 0.97, Zn149 1.93", "H173": "O164 0.97", "Si177": "H179 1.47, H178 1.47, Cl181 2.06, Cl180 2.06", "Cl181": "Si177 2.06"}, "bader_charges_e": {"O164": -1.25, "H173": 0.56, "Si177": 2.9, "Cl181": -0.78}, "gap_eV": {"r²SCAN+rVV10": 1.81, "HSE06-D3(BJ)": 3.15}, "dipole_e_Å": -0.39}, {"state": "intermediate 1", "is": "a minimum", "energy_eV": -0.8, "lengths_Å": {"H173–Cl181": 3.12, "Si177–O164": 1.78, "O164–H173": 0.97, "Si177–Cl181": 2.14}}, {"state": "intermediate 2", "is": "a minimum", "energy_eV": -0.56, "lengths_Å": {"H173–Cl181": 2.45, "Si177–O164": 1.73, "O164–H173": 0.98, "Si177–Cl181": 2.39}}, {"state": "saddle 2", "is": "a saddle", "energy_eV": -0.54, "lengths_Å": {"H173–Cl181": 2.37, "Si177–O164": 1.7, "O164–H173": 0.98, "Si177–Cl181": 2.7}, "angles_deg": {"O164–H173–Cl181": 111, "Si177–Cl181–H173": 51, "H173–O164–Si177": 109, "Cl181–Si177–O164": 78}, "imaginary_wavenumber_per_cm": 78, "stiff_vibrations_per_cm": [2130, 2307, 3482], "bonded_neighbours_Å": {"O164": "H173 0.98, Si177 1.70, Zn149 2.06", "H173": "O164 0.98", "Si177": "H179 1.46, H178 1.50, O164 1.70, Cl180 2.08, Cl181 2.70", "Cl181": "Si177 2.70"}, "bader_charges_e": {"O164": -1.45, "H173": 0.64, "Si177": 2.95, "Cl181": -0.73}, "gap_eV": {"r²SCAN+rVV10": 1.81, "HSE06-D3(BJ)": 3.05}, "dipole_e_Å": -0.39}, {"state": "intermediate 3", "is": "a minimum", "energy_eV": -1.27, "lengths_Å": {"H173–Cl181": 1.8, "Si177–O164": 1.65, "O164–H173": 1.04, "Si177–Cl181": 3.76}}, {"state": "intermediate 4", "is": "a minimum", "energy_eV": -1.27, "lengths_Å": {"H173–Cl181": 1.8, "Si177–O164": 1.66, "O164–H173": 1.04, "Si177–Cl181": 3.85}, "stiff_vibrations_per_cm": [2270, 2301, 2449], "bonded_neighbours_Å": {"O164": "H173 1.04, Si177 1.66, Zn149 2.00", "H173": "O164 1.04", "Si177": "H179 1.47, H178 1.47, O164 1.66, Cl180 2.05", "Cl181": "none"}, "bader_charges_e": {"O164": -1.48, "H173": 0.61, "Si177": 2.99, "Cl181": -0.72}, "gap_eV": {"r²SCAN+rVV10": 1.81, "HSE06-D3(BJ)": 3.15}, "dipole_e_Å": -0.46}, {"state": "saddle 3", "is": "a saddle", "energy_eV": -0.69, "lengths_Å": {"H173–Cl181": 1.29, "Si177–O164": 1.61, "O164–H173": 2.45, "Si177–Cl181": 3.96}, "angles_deg": {"O164–H173–Cl181": 123, "Si177–Cl181–H173": 15, "H173–O164–Si177": 82, "Cl181–Si177–O164": 55}, "imaginary_wavenumber_per_cm": 131, "stiff_vibrations_per_cm": [2186, 2211, 2857], "bonded_neighbours_Å": {"O164": "Si177 1.61, Zn149 1.94", "H173": "Cl181 1.29", "Si177": "H178 1.48, H179 1.49, O164 1.61, Cl180 2.07", "Cl181": "H173 1.29"}, "bader_charges_e": {"O164": -1.55, "H173": 0.32, "Si177": 3.0, "Cl181": -0.32}, "gap_eV": {"r²SCAN+rVV10": 1.81, "HSE06-D3(BJ)": 3.15}, "dipole_e_Å": -0.33}, {"state": "the path's end", "is": "a minimum", "energy_eV": -0.7, "lengths_Å": {"H173–Cl181": 1.29, "Si177–O164": 1.6, "O164–H173": 2.67, "Si177–Cl181": 3.89}, "stiff_vibrations_per_cm": [2154, 2215, 2806], "bonded_neighbours_Å": {"O164": "Si177 1.60, Zn149 1.93", "H173": "Cl181 1.29", "Si177": "H178 1.48, H179 1.49, O164 1.60, Cl180 2.07", "Cl181": "H173 1.29"}, "bader_charges_e": {"O164": -1.54, "H173": 0.32, "Si177": 3.0, "Cl181": -0.33}, "gap_eV": {"r²SCAN+rVV10": 1.81, "HSE06-D3(BJ)": 3.15}, "dipole_e_Å": -0.3}, {"state": "the surface after the step", "is": "a minimum", "lengths_Å": {"Si177–O164": 1.61}, "stiff_vibrations_per_cm": [2198, 2243], "bonded_neighbours_Å": {"O164": "Si177 1.61, Zn149 1.94", "Si177": "H179 1.48, H178 1.49, O164 1.61, Cl180 2.08"}, "bader_charges_e": {"O164": -1.54, "Si177": 2.99}, "gap_eV": {"r²SCAN+rVV10": 1.81, "HSE06-D3(BJ)": 3.15}, "band_edges_from_the_vacuum_eV": {"r²SCAN+rVV10": {"highest_filled": -6.27, "lowest_empty": -4.46}, "HSE06-D3(BJ)": {"highest_filled": -7.21, "lowest_empty": -4.06}}, "dipole_e_Å": -0.34}, {"state": "the leaving gas", "is": "a molecule of HCl", "lengths_Å": {"H173–Cl181": 1.28}, "stiff_vibrations_per_cm": [2973], "bonded_neighbours_Å": {"H173": "Cl181 1.28", "Cl181": "H173 1.28"}, "bader_charges_e": {"H173": 0.29, "Cl181": -0.29}, "homo_lumo_gap_eV": {"r²SCAN+rVV10": 7.77, "HSE06-D3(BJ)": 8.29}}]}, "structures": {"about": "Positions in Å of the reacting groups and the atoms that hold them, with the vacuum along +z. The slab is periodic in its plane, so two bonded atoms may be printed a cell apart. The minima and saddles are r²SCAN+rVV10's.", "the path's start": "Zn149 1.62 7.70 17.74; O164 1.85 6.66 19.35; H173 1.16 6.84 19.99; Si177 2.51 5.44 22.19; H178 3.30 6.66 21.97; H179 1.07 5.60 21.92; Cl180 2.72 4.89 24.15; Cl181 3.24 3.94 21.01", "saddle 1": "Zn149 1.60 7.69 17.78; O164 1.46 6.59 19.36; H173 0.55 6.66 19.67; Si177 2.23 5.91 21.81; H178 3.03 7.08 21.42; H179 0.77 6.01 21.77; Cl180 2.68 5.64 23.81; Cl181 2.92 4.22 20.86", "saddle 2": "Zn149 1.59 7.76 17.72; O164 1.15 6.95 19.57; H173 0.26 6.55 19.53; Si177 1.96 6.35 20.93; H178 2.95 7.47 20.99; H179 1.16 6.37 22.16; Cl180 3.35 4.80 20.86; Cl181 0.28 4.31 20.34", "saddle 3": "Zn149 1.64 7.73 17.69; O164 1.84 7.02 19.48; H173 1.94 5.26 21.18; Si177 1.28 7.88 20.72; H178 0.12 8.73 20.37; H179 0.98 6.99 21.87; Cl180 2.75 9.17 21.40; Cl181 2.41 4.09 20.94", "the path's end": "Zn149 1.63 7.73 17.69; O164 1.85 7.00 19.46; H173 1.84 5.18 21.41; Si177 1.32 7.81 20.74; H178 0.11 8.63 20.47; H179 1.08 6.87 21.88; Cl180 2.77 9.13 21.41; Cl181 2.32 4.06 20.99"}, "notes_on_the_results": {"doubts": ["The path's start lies 0.79 eV above the adsorbed complex. No path up to it was converged, so a higher saddle may lie there. Or a much easier way may start from that complex."]}, "run_times": ["search for the step's paths with the learned potential PET-MAD and D3(BJ) (181 atoms): 20,060 s on 16 vCPUs (AMD EPYC).", "first guesses at the step's saddles with the learned potential PET-MAD and D3(BJ) (181 atoms): 373 s on 16 vCPUs (Intel Xeon).", "searches for saddles and their ends with a learned potential, and not DFT, 3 runs (181 atoms): 43 to 634 s each on one shared H100.", "turning groups about their bonds, with no energies: 3 s on 4 vCPUs (AMD EPYC).", "relaxations with a learned potential, and not DFT, 2 runs (179 to 181 atoms): 22 to 37 s each on one shared H100.", "checks of the proposed structures with the learned potential PET-MAD and D3(BJ), 2 runs (181 atoms): 30 to 498 s each on 8 vCPUs (AMD EPYC, Intel Xeon).", "r²SCAN+rVV10 relaxation in our DFT code, with the learned potential PET-MAD choosing the steps, 10 runs (176 to 181 atoms): 45 to 135 s each on 16 vCPUs (AMD EPYC, Intel Xeon).", "r²SCAN+rVV10 single point in our DFT code, with a search for lower electronic states, 19 runs (176 to 181 atoms): 79 to 282 s each on 16 vCPUs (AMD EPYC, AMD EPYC 9755, Intel Xeon, Intel Xeon 6975P-C, Intel Xeon Platinum 8488C).", "r²SCAN+rVV10 relaxation of a molecule in our DFT code, with the learned potential PET-MAD choosing the steps, 2 runs (2 to 5 atoms): 17 to 21 s each on 8 vCPUs (AMD EPYC, Intel Xeon).", "r²SCAN+rVV10 single point of a molecule in our DFT code, with a search for lower electronic states, 2 runs (2 to 5 atoms): 17 to 23 s each on 8 vCPUs (AMD EPYC, AMD EPYC 9755).", "r²SCAN+rVV10 search for saddles and their ends in our DFT code, with the learned potential PET-MAD choosing the steps, 2 runs (181 atoms): 1,337 to 3,751 s each on 16 vCPUs (Intel Xeon).", "search for the lowest product with the learned potential PET-MAD and D3(BJ) (181 atoms): 821 s on 16 vCPUs (AMD EPYC).", "rev-vdW-DF2 single point in our DFT code, with a search for lower electronic states, 2 runs (176 to 179 atoms): 78 to 142 s each on 16 vCPUs (AMD EPYC, Intel Xeon).", "RPBE single point in our DFT code, with a search for lower electronic states, 2 runs (176 to 179 atoms): 44 to 50 s each on 16 vCPUs (AMD EPYC, Intel Xeon).", "HSE06-D3(BJ) single point in our DFT code, with a search for lower electronic states, 2 runs (176 to 179 atoms): 20 to 21 s each on one H100.", "ωB97M-V single point in our DFT code, with a search for lower electronic states, 2 runs (176 to 179 atoms): 38 to 55 s each on one H100.", "rev-vdW-DF2 single point of a molecule in our DFT code, with a search for lower electronic states, 2 runs (2 to 5 atoms): 13 to 14 s each on 8 vCPUs (AMD EPYC, Intel Xeon).", "RPBE single point of a molecule in our DFT code, with a search for lower electronic states, 2 runs (2 to 5 atoms): 7 to 8 s each on 8 vCPUs (AMD EPYC, Intel Xeon).", "HSE06-D3(BJ) single point of a molecule in our DFT code, with a search for lower electronic states, 2 runs (2 to 5 atoms): 12 to 29 s each on 8 vCPUs (AMD EPYC, Intel Xeon).", "ωB97M-V single point of a molecule in our DFT code, with a search for lower electronic states, 2 runs (2 to 5 atoms): 39 to 46 s each on 8 vCPUs (AMD EPYC, Intel Xeon).", "rev-vdW-DF2 single points on 7 structures in our DFT code, with a search for lower electronic states (181 atoms): 1,463 s on 16 vCPUs (Intel Xeon).", "RPBE single points on 7 structures in our DFT code, with a search for lower electronic states (181 atoms): 612 s on 16 vCPUs (Intel Xeon).", "HSE06-D3(BJ) single points on 7 structures in our DFT code, with a search for lower electronic states (181 atoms): 124 s on one H100.", "ωB97M-V single points on 7 structures in our DFT code, with a search for lower electronic states (181 atoms): 282 s on one H100.", "r²SCAN+rVV10 force constants by finite differences in our DFT code, 8 runs (176 to 181 atoms): 204 to 1,702 s each on 16 vCPUs (AMD EPYC, Intel Xeon).", "r²SCAN+rVV10 force constants by finite differences in our DFT code, 2 runs (2 to 5 atoms): 32 to 102 s each on 8 vCPUs (AMD EPYC, Intel Xeon)."]}